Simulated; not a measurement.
{"formula": "ScF3", "space_group": "P6/mmm", "property": "large polarons", "method": {"name": "r²SCAN, by Fröhlich's model and Feynman's solution of it, from the band masses, the Born charges and the vibrations at Γ", "program": "dft", "known_error": "In our tests on six simple semiconductors and halides, the electrons' coupling lay within 20% of the value that follows from measurements in five (listed by Devreese, arXiv:cond-mat/0004497) and was half of it in CuCl (whose measured phonon we took from memory), and holes, edges of d or f bands and compounds of Pb, Bi or Po weren't tested."}, "notes": ["Masses are in electron masses, at the polar phonons' energy from each band edge, and α is the Fröhlich coupling. The model leaves out short-range forces, which can trap a carrier whatever its α.", "The remaining notes are on the crystal's structure and ground state.", "A real form can lie above another if it is made at high pressure or temperature. DFT can also misrank two forms, as r²SCAN puts rutile above anatase, and hcp Co above bcc.", "The gap of a halide in r²SCAN is typically 25 to 35% too narrow, by our tests."], "structure": {"cell": {"a": 7.832, "c": 4.031}, "sites": [["Sc", "3f", 0.5, 0, 0], ["F", "3g", 0.5, 0, 0.5], ["F", "6l", 0.2141, 0.4282, 0]], "relaxed_in": "r²SCAN", "starting_structure": "a measured one from the Crystallography Open Database"}, "values": {"electron_frohlich_coupling": 8.91, "electron_polaron_binding_meV": null, "electron_polaron_mass_m_e": null, "hole_frohlich_coupling": 12.2, "hole_polaron_binding_meV": null, "hole_polaron_mass_m_e": null, "mean_longitudinal_polar_phonon_meV": 65}, "ground_state": {"method": "r²SCAN", "program": "dft", "energy_above_hull_meV_per_atom": 9, "magnetic_order": "none"}, "notes_on_the_results": {"notes": ["ε∞ is 2.01 and ε₀ is 6.63, and 1/ε∞ − 1/ε₀, as a mean over directions, is 0.347. The longitudinal polar modes that screen most lie between 30 and 82 meV.", "Electrons, at Γ: the conductivity mass is 2.6, and α uses ⟨√m⟩² = 3.0. Summed over the polar modes, α is 8.91, and with a mean phonon of 65 meV the length √(ħ/2mω) is 4.4 Å. The polaron is bound by 736 meV, and its mass is 280. With the band's anisotropy, the coupling adds to the polaron's mass, to first order, as α = 12.81 would in a round band. By direction and band, the masses run from about 1.2 to 15 or more, so one mass stands for them only roughly. The polaron's binding and mass count as no value, since so strongly coupled a carrier may well trap itself and hop, which a large polaron's model doesn't describe. Many carriers would lie further from the edge than the band was followed, so the conductivity mass and the polaron's mass are rough.", "Holes, at A: the conductivity mass is 5.2, and α uses ⟨√m⟩² = 5.7, over 3 bands. Summed over the polar modes, α is 12.24, and with a mean phonon of 65 meV the length √(ħ/2mω) is 3.2 Å. The polaron is bound by 1220 meV, and its mass is 2900. With the band's anisotropy, the coupling adds to the polaron's mass, to first order, as α = 18.31 would in a round band. The bands' mixing, which is left out, would make the polaron heavier. By direction and band, the masses run from about 2.3 to 60 or more, so one mass stands for them only roughly. The polaron's binding and mass count as no value, since so strongly coupled a carrier may well trap itself and hop, which a large polaron's model doesn't describe. The conductivity mass and the polaron's mass are unsure, since they depend on how the band is interpolated and averaged between the calculated directions.", "Each band within 0.12 eV of an edge is calculated out to 0.4 Å⁻¹ from it, and interpolated smoothly between the calculated directions. The conductivity mass is from the carriers' mean squared speed in those bands, by Boltzmann's weights. Their kT is set to two fifths of the phonons' energy, so that a parabolic band's current would be carried at that energy.", "For the coupling and the range of masses, a band is taken as a parabola in each direction, which understates α and the polaron's mass where it flattens further out. Where it doesn't reach the phonons' energy, the parabola is fitted where it comes nearest to that, and is rough. In the coupling, a split-off band counts by its Boltzmann factor at 300 K, or is left out if it's over 0.04 eV away and flat in some direction. A polaron's mass is the conductivity mass times the factor that Feynman's whole solution gives for the ellipsoid that best fits its band.", "The remaining notes are on the crystal's structure and ground state.", "The crystal lies 9 meV per atom above another structure of this formula, a measured one (COD 4127282) in space group Pm-3m."]}, "run_times": {"this_property": ["r²SCAN DFPT Γ-point phonons, permittivity and Born charges with their ground state (12 atoms, 54 k-points, further k-points of its own for the field's response): 20 s on 16 vCPUs (AMD EPYC).", "r²SCAN single point with band energies, 8 runs (12 atoms, 54 k-points): from 6 s (bands at 8 k-points) to 14 s (bands at 42 k-points) on 4 vCPUs, summing to 74 s.", "Together these used 10 vCPU-minutes."]}}